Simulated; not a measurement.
{"property": "formation energy of a set of charged defects, by several methods", "host": "CaO", "host_structure": "rock-salt", "defect": "Schottky pair", "definition": "The energy to make a vacancy of Ca and one of O, whose ions go to extend the crystal, with the defects far apart and fully charged.", "in_every_method": "The structures are r²SCAN's, in fixed supercells on the host's r²SCAN lattice, and the other methods' values are at those. A method shares the doubts of those that it builds on. There is no zero-point, thermal or spin–orbit term, and the two functionals have no added dispersion term. The supercells have no spin polarisation.", "check_against_measurements": "The measured energies were of five alkali halides and three fluorite-type fluorides, and are themselves unsure by 0.1 to 0.3 eV. None was of doubly charged defects, for which the error from the cell's size is likely to be several times as large.", "methods": [{"method": "r²SCAN", "program": "dft", "how": "Plane-wave PAW DFT at 520 eV, in 216 sites. The structures were relaxed with Γ alone, and the value is from single points with one mean-value k-point. It includes 0.81 eV for the periodic images, as point charges in r²SCAN's static permittivity of 14.0.", "known_error": "It missed 8 measured pair energies of halides by 0.20 eV on average (at worst 0.31 too low).", "formation_energy_eV": 5.89}, {"method": "HSE06", "program": "dft", "how": "r²SCAN's value, plus the change from r²SCAN to HSE06 in self-consistent single points, in 64 sites at 520 eV with one mean-value k-point.", "known_error": "It missed 8 measured pair energies of halides by 0.32 eV on average (at worst 0.52 too low).", "formation_energy_eV": 5.71}, {"method": "RPA+ on r²SCAN's orbitals", "program": "dft", "how": "r²SCAN's value, plus the change from r²SCAN to exact exchange with random-phase correlation and a local short-range correction, evaluated once on r²SCAN's orbitals. That is for the whole cell of 64 sites at 500 eV, without the cores' correlation, at the one k-point (½, ½, 0).", "known_error": "It missed 8 measured pair energies of halides by 0.12 eV on average (at worst 0.31 too high).", "formation_energy_eV": 6.32, "each_run_with_its_scf": ["9.6 minutes on 32 vCPUs, with 16 GiB", "8.2 minutes on 32 vCPUs, with 16 GiB", "8.4 minutes on 32 vCPUs, with 16 GiB"]}, {"method": "RPA+ on HSE06's orbitals", "program": "dft", "how": "HSE06's value, plus the change from HSE06 to exact exchange with random-phase correlation and a local short-range correction, evaluated once on HSE06's orbitals. That is for the whole cell of 64 sites at 500 eV, without the cores' correlation, at the one k-point (½, ½, 0).", "known_error": "It missed 8 measured pair energies of halides by 0.12 eV on average (at worst 0.31 too high).", "formation_energy_eV": 6.32, "each_run_with_its_scf": ["10.6 minutes on 32 vCPUs, with 18 GiB", "12.0 minutes on 32 vCPUs, with 18 GiB", "10.8 minutes on 32 vCPUs, with 18 GiB"]}, {"method": "CCSD(T) embedded in RPA+", "program": "dft", "how": "The value in RPA+ on HSE06's orbitals, plus the change when coupled cluster with singles, doubles and perturbative triples replaces it for 56 electrons on and around 1 Ca and 6 O, and in turn for 56 electrons on and around 1 O and 6 Ca in the perfect crystal, and for the same region with its defect, in the same cell and at the same k-point. It keeps about 8 to 11 virtual natural orbitals for each occupied one, with an MP2 correction for more. The rest of the crystal stays in RPA+. The change for the ions that go to extend the crystal is from its whole cubic cell at (½, ½, ½).", "known_error": "It missed 8 measured pair energies of halides by 0.26 eV on average (at worst 0.57 too low). That is further than RPA+ or r²SCAN, partly from its few virtual orbitals: 18 for each occupied one raised NaCl's by 0.27 eV, though 20 hardly moved LiF's.", "doubts": ["Some of these results are doubtful; see the notes after them."], "formation_energy_eV": 6.09, "each_run_with_its_scf_and_rpa": ["30.2 minutes on 32 vCPUs, with 36 GiB", "34.8 minutes on 32 vCPUs, with 27 GiB", "27.9 minutes on 32 vCPUs, with 29 GiB", "25.0 minutes on 32 vCPUs, with 21 GiB", "0.2 minutes on 32 vCPUs, with 3 GiB", "8.4 minutes on 32 vCPUs, with 38 GiB"], "notes_on_the_results": {"doubts": ["The program warned of coarse_exchange_mesh, as given below."]}}], "warnings_in_those_runs": {"correlation_precision": "With these settings, the correlated method runs partly below double precision.", "coarse_exchange_mesh": "The k-mesh's supercell is only 4.8 Å across, which is too little for exact exchange."}, "structures": {"about": "r²SCAN's places in the smaller cell, in Å, of the atoms near the change, in the perfect crystal and then with each defect. A star marks CCSD(T)'s region.", "unit_cell_ang": [[4.794, 0.0, 0.0], [0.0, 4.794, 0.0], [0.0, 0.0, 4.794]], "supercell_ang": [[9.588, 0.0, 0.0], [0.0, 9.588, 0.0], [0.0, 0.0, 9.588]], "atoms": [["Ca* 0.00 0.00 0.00 → absent", "O* 2.40 0.00 0.00 → 2.55 0.00 0.00", "O* 0.00 0.00 2.40 → 0.00 0.00 2.55", "O* 0.00 2.40 0.00 → 0.00 2.55 0.00", "O* 0.00 0.00 -2.40 → 0.00 0.00 -2.56", "O* 0.00 -2.40 0.00 → 0.00 -2.55 0.00", "O* -2.40 0.00 0.00 → -2.55 0.00 0.00", "Ca 2.40 0.00 2.40 → 2.33 0.00 2.33", "Ca 0.00 2.40 2.40 → 0.00 2.33 2.33", "Ca 0.00 -2.40 2.40 → 0.00 -2.33 2.33", "Ca -2.40 0.00 2.40 → -2.33 0.00 2.33", "Ca 2.40 2.40 0.00 → 2.33 2.33 0.00", "Ca 2.40 -2.40 0.00 → 2.33 -2.33 0.00", "Ca -2.40 -2.40 0.00 → -2.33 -2.33 0.00"], ["O* 0.00 0.00 0.00 → absent", "Ca* -2.40 0.00 0.00 → -2.58 0.00 0.00", "Ca* 0.00 0.00 2.40 → 0.00 0.00 2.58", "Ca* 0.00 2.40 0.00 → 0.00 2.59 0.00", "Ca* 0.00 0.00 -2.40 → 0.00 0.00 -2.59", "Ca* 0.00 -2.40 0.00 → 0.00 -2.58 0.00", "Ca* 2.40 0.00 0.00 → 2.58 0.00 0.00"]]}, "run_times": ["r²SCAN relaxation of the crystal, in the DFT code (8 atoms): 11 s on 16 vCPUs (AMD EPYC).", "r²SCAN relaxation, in the DFT code, 4 runs (63 to 215 atoms): 13 to 46 s each on 16 vCPUs (AMD EPYC).", "r²SCAN single point, in the DFT code, 6 runs (63 to 216 atoms): 7 to 64 s each on 16 vCPUs (AMD EPYC).", "HSE06 single point, in the DFT code, 3 runs (63 to 64 atoms): 28 to 36 s each on 16 vCPUs (AMD EPYC).", "RPA+ single point on r²SCAN's orbitals, in the DFT code, 3 runs (63 to 64 atoms): 493 to 577 s each on 32 vCPUs (AMD EPYC).", "RPA+ single point on HSE06's orbitals, in the DFT code, 4 runs (8 to 64 atoms): 13 to 721 s each on 32 vCPUs (AMD EPYC).", "CCSD(T) within RPA+ single point on HSE06's orbitals, in the DFT code, 5 runs (8 to 64 atoms): 504 to 2,091 s each on 32 vCPUs (AMD EPYC)."]}